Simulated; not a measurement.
{"material": "amorphous Ga₀.₇Al₀.₃O₀.₉₁N₀.₃₉ on 4H-SiC", "family": "amorphous insulators on GaN and silicon carbide", "design": {"channel": "4H-SiC", "host": "Ga", "guest": "Al", "share": 0.3, "nitrogen": 0.3}, "what": "one periodic stack of amorphous Ga₀.₇Al₀.₃O₀.₉₁N₀.₃₉ and 4H-SiC(0001), with two interfaces", "formula": "Al16Ga38C120H24N24O57Si120", "method": "Quenched from the melt with the learned potential PET-MAD, and partly relaxed in r²SCAN with the channel's inner planes held. The barriers use this stack's line-up, HSE06 edges for the channel, and dielectric-dependent PBE0 edges for the vibrating glass. The channel is two mirrored halves, whose backs are capped with hydrogen and face each other across a gap.", "check_against_measurements": {"summary": "Barriers for holes were compared with 18 photoemission values from three groups, mostly of simple oxides on GaN. A change of insulator within one group's values was 0.63 eV off, against 1.03 eV for predicting no change, but among the metal oxides alone it was hardly better than predicting no change. Barriers for electrons failed the same check (1.6 eV off, no better than no change), and oxynitrides, the interface's own dipole and the other properties are unchecked.", "properties": {"barrier for holes": {"bar": "missed, with an error in a change of 0.63 eV, where 0.5 was allowed and predicting no change gives 1.03", "least_change_taken_as_resolved": "0.65 eV"}}, "failed": {"barrier for electrons": "an error in a change of 1.63 eV, against a bar of 0.50 and 1.60 for predicting no change"}}, "known_limit": "Against 12 measured cases on GaN and SiC, ten of this method's conduction edges were within about 0.8 eV, as often high as low. MgO's was about 3 eV too low, and that of an oxide of Al and Ti 1.5 eV too high. So a change in the barrier for electrons between insulators was no better than predicting none.", "caveats": ["By our own rule, a cell is partly crystallised if its cations' strongest Bragg peak is over half a perfect crystal's. Glassy ones have 0.15 to 0.4 of it, and some lie between.", "The hybrid's gaps of these glasses can miss those of real films by about 2 eV either way. Silica's is 9.9 eV against a measured 8.9 (Afanas'ev and Stesmans, 2000), and MgO's barriers on GaN are 2.3 eV for holes and 0.1 for electrons, against a measured 1.2 and 2.8 (Supardan and colleagues, 2019)."], "quench_ps": 13.8, "partly_crystallised": false, "strongest_bragg_peak_of_the_cations": 0.282, "barriers_ev": {"electrons": -0.627, "holes": 1.52}, "r2scan_gap_at_one_k_point_ev": 1.714, "largest_force_left_ev_angstrom": 0.106, "structure_from_learned_potential": {"lattice_angstrom": [[9.228, 5.328, 0.0], [-9.228, 5.328, 0.0], [0.0, 0.0, 45.383]], "sites_fractional": [["Si", 0.0028, 0.5057, 0.6039], ["Si", 0.1669, 0.8358, 0.6036], ["Si", 0.0058, 0.0036, 0.6051], ["Si", 0.1694, 0.3349, 0.6043], ["Si", 0.3309, 0.6678, 0.6031], ["Si", 0.3397, 0.1708, 0.6035], ["Si", 0.4998, 0.5009, 0.6025], ["Si", 0.6663, 0.837, 0.6056], ["Si", 0.498, 0.0008, 0.6042], ["Si", 0.67, 0.338, 0.6039], ["Si", 0.8309, 0.6701, 0.6048], ["Si", 0.8325, 0.166, 0.6044], ["C", 0.1675, 0.6697, 0.5893], ["C", 0.3343, 0.0025, 0.5898], ["C", 0.171, 0.1697, 0.5906], ["C", 0.3331, 0.502, 0.5897], ["C", 0.4994, 0.8353, 0.5907], ["C", 0.5029, 0.3362, 0.5893], ["C", 0.6652, 0.6698, 0.5904], ["C", 0.8361, 0.0016, 0.5907], ["C", 0.6664, 0.1674, 0.5906], ["C", 0.8355, 0.5042, 0.5901], ["C", 1.0, 0.8353, 0.5902], ["C", 0.0009, 0.335, 0.5914], ["Si", 0.1665, 0.6672, 0.5481], ["Si", 0.3334, 0.0004, 0.5483], ["Si", 0.1672, 0.1669, 0.5487], ["Si", 0.3331, 0.5002, 0.5482], ["Si", 0.5001, 0.8338, 0.5487], ["Si", 0.5005, 0.3337, 0.5481], ["Si", 0.6667, 0.6676, 0.5487], ["Si", 0.8338, 1.0, 0.549], ["Si", 0.6665, 0.1665, 0.5487], ["Si", 0.8338, 0.501, 0.5486], ["Si", 0.9996, 0.8335, 0.5488], ["Si", 1.0, 0.3334, 0.5489], ["C", 0.1667, 0.5, 0.5346], ["C", 0.3333, 0.8333, 0.5346], ["C", 0.1667, 1.0, 0.5346], ["C", 0.3333, 0.3333, 0.5346], ["C", 0.5, 0.6667, 0.5346], ["C", 0.5, 0.1667, 0.5346], ["C", 0.6667, 0.5, 0.5346], ["C", 0.8333, 0.8333, 0.5346], ["C", 0.6667, 1.0, 0.5346], ["C", 0.8333, 0.3333, 0.5346], ["C", 0.0, 0.6667, 0.5346], ["C", 0.0, 0.1667, 0.5346], ["Si", 0.1667, 0.5, 0.4929], ["Si", 0.3333, 0.8333, 0.4929], ["Si", 0.1667, 1.0, 0.4929], ["Si", 0.3333, 0.3333, 0.4929], ["Si", 0.5, 0.6667, 0.4929], ["Si", 0.5, 0.1667, 0.4929], ["Si", 0.6667, 0.5, 0.4929], ["Si", 0.8333, 0.8333, 0.4929], ["Si", 0.6667, 1.0, 0.4929], ["Si", 0.8333, 0.3333, 0.4929], ["Si", 0.0, 0.6667, 0.4929], ["Si", 0.0, 0.1667, 0.4929], ["C", 0.1667, 0.6667, 0.479], ["C", 0.3333, 0.0, 0.479], ["C", 0.1667, 0.1667, 0.479], ["C", 0.3333, 0.5, 0.479], ["C", 0.5, 0.8333, 0.479], ["C", 0.5, 0.3333, 0.479], ["C", 0.6667, 0.6667, 0.479], ["C", 0.8333, 0.0, 0.479], ["C", 0.6667, 0.1667, 0.479], ["C", 0.8333, 0.5, 0.479], ["C", 0.0, 0.8333, 0.479], ["C", 0.0, 0.3333, 0.479], ["Si", 0.1667, 0.6667, 0.4374], ["Si", 0.3333, 0.0, 0.4374], ["Si", 0.1667, 0.1667, 0.4374], ["Si", 0.3333, 0.5, 0.4374], ["Si", 0.5, 0.8333, 0.4374], ["Si", 0.5, 0.3333, 0.4374], ["Si", 0.6667, 0.6667, 0.4374], ["Si", 0.8333, 0.0, 0.4374], ["Si", 0.6667, 0.1667, 0.4374], ["Si", 0.8333, 0.5, 0.4374], ["Si", 0.0, 0.8333, 0.4374], ["Si", 0.0, 0.3333, 0.4374], ["C", 1.0, 0.5, 0.4237], ["C", 0.1667, 0.8333, 0.4237], ["C", 0.0, 0.0, 0.4237], ["C", 0.1667, 0.3333, 0.4237], ["C", 0.3333, 0.6667, 0.4237], ["C", 0.3333, 0.1667, 0.4237], ["C", 0.5, 0.5, 0.4237], ["C", 0.6667, 0.8333, 0.4237], ["C", 0.5, 1.0, 0.4237], ["C", 0.6667, 0.3333, 0.4237], ["C", 0.8333, 0.6667, 0.4237], ["C", 0.8333, 0.1667, 0.4237], ["Si", 1.0, 0.5, 0.3819], ["Si", 0.1667, 0.8333, 0.3819], ["Si", 0.0, 0.0, 0.3819], ["Si", 0.1667, 0.3333, 0.3819], ["Si", 0.3333, 0.6667, 0.3819], ["Si", 0.3333, 0.1667, 0.3819], ["Si", 0.5, 0.5, 0.3819], ["Si", 0.6667, 0.8333, 0.3819], ["Si", 0.5, 1.0, 0.3819], ["Si", 0.6667, 0.3333, 0.3819], ["Si", 0.8333, 0.6667, 0.3819], ["Si", 0.8333, 0.1667, 0.3819], ["C", 0.1667, 0.6667, 0.368], ["C", 0.3333, 0.0, 0.368], ["C", 0.1667, 0.1667, 0.368], ["C", 0.3333, 0.5, 0.368], ["C", 0.5, 0.8333, 0.368], ["C", 0.5, 0.3333, 0.368], ["C", 0.6667, 0.6667, 0.368], ["C", 0.8333, 0.0, 0.368], ["C", 0.6667, 0.1667, 0.368], ["C", 0.8333, 0.5, 0.368], ["C", 0.0, 0.8333, 0.368], ["C", 0.0, 0.3333, 0.368], ["H", 0.1667, 0.6667, 0.3445], ["H", 0.3333, 0.0, 0.3445], ["H", 0.1667, 0.1667, 0.3445], ["H", 0.3333, 0.5, 0.3445], ["H", 0.5, 0.8333, 0.3445], ["H", 0.5, 0.3333, 0.3445], ["H", 0.6667, 0.6667, 0.3445], ["H", 0.8333, 0.0, 0.3445], ["H", 0.6667, 0.1667, 0.3445], ["H", 0.8333, 0.5, 0.3445], ["H", 0.0, 0.8333, 0.3445], ["H", 0.0, 0.3333, 0.3445], ["Si", 0.0014, 0.4995, 0.0003], ["Si", 0.1705, 0.8341, 0.9992], ["Si", 0.0036, 0.0017, 0.0002], ["Si", 0.1702, 0.3383, 0.9993], ["Si", 0.3346, 0.6692, 0.9998], ["Si", 0.3268, 0.1622, 0.9978], ["Si", 0.5047, 0.5059, 0.9976], ["Si", 0.6677, 0.8383, 0.9998], ["Si", 0.4963, 0.0019, 0.0001], ["Si", 0.666, 0.3331, 0.0076], ["Si", 0.8374, 0.6734, 0.9966], ["Si", 0.8374, 0.1693, 0.9999], ["C", 0.1668, 0.6658, 0.0139], ["C", 0.3326, 0.0016, 0.014], ["C", 0.1668, 0.1703, 0.0139], ["C", 0.3381, 0.5034, 0.0134], ["C", 0.5, 0.8363, 0.0139], ["C", 0.4984, 0.3339, 0.0122], ["C", 0.6703, 0.67, 0.0124], ["C", 0.8357, 0.0021, 0.0139], ["C", 0.6676, 0.1669, 0.0143], ["C", 0.8341, 0.5032, 0.0125], ["C", 0.0024, 0.8333, 0.0133], ["C", 0.0022, 0.3352, 0.0138], ["Si", 0.1672, 0.6666, 0.0553], ["Si", 0.3324, 0.9998, 0.0552], ["Si", 0.1664, 0.167, 0.0551], ["Si", 0.3346, 0.5009, 0.055], ["Si", 0.4996, 0.8333, 0.0553], ["Si", 0.4984, 0.3333, 0.0555], ["Si", 0.6675, 0.6677, 0.0546], ["Si", 0.834, 0.0002, 0.0553], ["Si", 0.6666, 0.1658, 0.0563], ["Si", 0.8343, 0.5019, 0.0558], ["Si", 0.0001, 0.8332, 0.0549], ["Si", 0.0011, 0.3335, 0.0554], ["C", 0.1667, 0.5, 0.0692], ["C", 0.3333, 0.8333, 0.0692], ["C", 0.1667, 1.0, 0.0692], ["C", 0.3333, 0.3333, 0.0692], ["C", 0.5, 0.6667, 0.0692], ["C", 0.5, 0.1667, 0.0692], ["C", 0.6667, 0.5, 0.0692], ["C", 0.8333, 0.8333, 0.0692], ["C", 0.6667, 1.0, 0.0692], ["C", 0.8333, 0.3333, 0.0692], ["C", 0.0, 0.6667, 0.0692], ["C", 0.0, 0.1667, 0.0692], ["Si", 0.1667, 0.5, 0.111], ["Si", 0.3333, 0.8333, 0.111], ["Si", 0.1667, 1.0, 0.111], ["Si", 0.3333, 0.3333, 0.111], ["Si", 0.5, 0.6667, 0.111], ["Si", 0.5, 0.1667, 0.111], ["Si", 0.6667, 0.5, 0.111], ["Si", 0.8333, 0.8333, 0.111], ["Si", 0.6667, 1.0, 0.111], ["Si", 0.8333, 0.3333, 0.111], ["Si", 0.0, 0.6667, 0.111], ["Si", 0.0, 0.1667, 0.111], ["C", 0.1667, 0.6667, 0.1249], ["C", 0.3333, 0.0, 0.1249], ["C", 0.1667, 0.1667, 0.1249], ["C", 0.3333, 0.5, 0.1249], ["C", 0.5, 0.8333, 0.1249], ["C", 0.5, 0.3333, 0.1249], ["C", 0.6667, 0.6667, 0.1249], ["C", 0.8333, 0.0, 0.1249], ["C", 0.6667, 0.1667, 0.1249], ["C", 0.8333, 0.5, 0.1249], ["C", 0.0, 0.8333, 0.1249], ["C", 0.0, 0.3333, 0.1249], ["Si", 0.1667, 0.6667, 0.1665], ["Si", 0.3333, 0.0, 0.1665], ["Si", 0.1667, 0.1667, 0.1665], ["Si", 0.3333, 0.5, 0.1665], ["Si", 0.5, 0.8333, 0.1665], ["Si", 0.5, 0.3333, 0.1665], ["Si", 0.6667, 0.6667, 0.1665], ["Si", 0.8333, 0.0, 0.1665], ["Si", 0.6667, 0.1667, 0.1665], ["Si", 0.8333, 0.5, 0.1665], ["Si", 0.0, 0.8333, 0.1665], ["Si", 0.0, 0.3333, 0.1665], ["C", 1.0, 0.5, 0.1802], ["C", 0.1667, 0.8333, 0.1802], ["C", 0.0, 0.0, 0.1802], ["C", 0.1667, 0.3333, 0.1802], ["C", 0.3333, 0.6667, 0.1802], ["C", 0.3333, 0.1667, 0.1802], ["C", 0.5, 0.5, 0.1802], ["C", 0.6667, 0.8333, 0.1802], ["C", 0.5, 1.0, 0.1802], ["C", 0.6667, 0.3333, 0.1802], ["C", 0.8333, 0.6667, 0.1802], ["C", 0.8333, 0.1667, 0.1802], ["Si", 1.0, 0.5, 0.2219], ["Si", 0.1667, 0.8333, 0.2219], ["Si", 0.0, 0.0, 0.2219], ["Si", 0.1667, 0.3333, 0.2219], ["Si", 0.3333, 0.6667, 0.2219], ["Si", 0.3333, 0.1667, 0.2219], ["Si", 0.5, 0.5, 0.2219], ["Si", 0.6667, 0.8333, 0.2219], ["Si", 0.5, 1.0, 0.2219], ["Si", 0.6667, 0.3333, 0.2219], ["Si", 0.8333, 0.6667, 0.2219], ["Si", 0.8333, 0.1667, 0.2219], ["C", 0.1667, 0.6667, 0.2358], ["C", 0.3333, 0.0, 0.2358], ["C", 0.1667, 0.1667, 0.2358], ["C", 0.3333, 0.5, 0.2358], ["C", 0.5, 0.8333, 0.2358], ["C", 0.5, 0.3333, 0.2358], ["C", 0.6667, 0.6667, 0.2358], ["C", 0.8333, 0.0, 0.2358], ["C", 0.6667, 0.1667, 0.2358], ["C", 0.8333, 0.5, 0.2358], ["C", 0.0, 0.8333, 0.2358], ["C", 0.0, 0.3333, 0.2358], ["H", 0.1667, 0.6667, 0.2594], ["H", 0.3333, 0.0, 0.2594], ["H", 0.1667, 0.1667, 0.2594], ["H", 0.3333, 0.5, 0.2594], ["H", 0.5, 0.8333, 0.2594], ["H", 0.5, 0.3333, 0.2594], ["H", 0.6667, 0.6667, 0.2594], ["H", 0.8333, 0.0, 0.2594], ["H", 0.6667, 0.1667, 0.2594], ["H", 0.8333, 0.5, 0.2594], ["H", 0.0, 0.8333, 0.2594], ["H", 0.0, 0.3333, 0.2594], ["O", 0.4726, 0.6914, 0.8568], ["Ga", 0.8538, 0.3708, 0.8177], ["Ga", 0.9946, 0.8249, 0.6609], ["N", 0.665, 0.8462, 0.9618], ["N", 0.9835, 0.1551, 0.6912], ["O", 0.0043, 0.9929, 0.9643], ["O", 0.3579, 0.4206, 0.8606], ["O", 0.4005, 0.0259, 0.7399], ["O", 0.0242, 0.4023, 0.7349], ["O", 0.4469, 0.9379, 0.8474], ["O", 0.3328, 0.6704, 0.9633], ["Ga", 0.6763, 0.695, 0.6697], ["Ga", 0.0903, 0.3235, 0.7685], ["N", 0.5489, 0.2254, 0.6955], ["Ga", 0.8875, 0.0151, 0.723], ["O", 0.9245, 0.9761, 0.8212], ["O", 0.2933, 0.4427, 0.7498], ["Ga", 0.3743, 0.1879, 0.7158], ["O", 0.2063, 0.9432, 0.9129], ["Ga", 0.0052, 0.3855, 0.8726], ["Al", 0.8865, 0.4149, 0.7538], ["O", 0.4721, 0.4765, 0.8038], ["N", 0.8592, 0.4181, 0.8577], ["Ga", 0.3018, 0.4708, 0.8244], ["O", 0.5531, 0.3232, 0.8513], ["Ga", 0.497, 0.6794, 0.9398], ["N", 0.506, 0.5087, 0.9592], ["Ga", 0.5739, 0.2583, 0.7773], ["Ga", 0.8249, 0.8409, 0.9397], ["Ga", 0.4826, 0.8157, 0.8258], ["O", 0.6167, 0.6436, 0.7552], ["Ga", 0.5736, 0.7954, 0.7575], ["Ga", 0.2909, 0.8221, 0.7296], ["O", 0.8154, 0.5322, 0.7421], ["O", 0.1264, 0.6489, 0.9204], ["Al", 0.8434, 0.0671, 0.8387], ["Ga", 0.65, 0.4081, 0.7188], ["Ga", 0.1544, 0.4909, 0.938], ["O", 0.1685, 0.0388, 0.7832], ["O", 0.6082, 0.8981, 0.7928], ["O", 0.9567, 0.1901, 0.8652], ["Ga", 0.3578, 0.2726, 0.8812], ["O", 0.0134, 0.5239, 0.6401], ["N", 0.8232, 0.6718, 0.6426], ["O", 0.0082, 0.6737, 0.6846], ["O", 0.3602, 0.1761, 0.6404], ["O", 0.3169, 0.8244, 0.6882], ["N", 0.7142, 0.2261, 0.7562], ["Al", 0.3308, 0.5553, 0.878], ["O", 0.6573, 0.5113, 0.6858], ["Ga", 0.9054, 0.7926, 0.8295], ["N", 0.8067, 0.5111, 0.909], ["Al", 0.2748, 0.831, 0.9303], ["N", 0.4279, 0.1256, 0.8027], ["O", 0.1798, 0.5108, 0.8555], ["Ga", 0.3557, 0.3307, 0.943], ["Ga", 0.163, 0.9351, 0.8736], ["O", 0.4388, 0.8633, 0.9117], ["O", 0.4869, 0.9974, 0.6416], ["Ga", 0.66, 0.0147, 0.9474], ["O", 0.8907, 0.7525, 0.7904], ["O", 0.8431, 0.3574, 0.6869], ["O", 0.9642, 0.9865, 0.9127], ["Ga", 0.1669, 0.637, 0.7877], ["O", 0.343, 0.3323, 0.6843], ["Al", 0.8481, 0.0098, 0.6616], ["O", 0.8213, 0.1535, 0.6409], ["Al", 0.4594, 0.4673, 0.7649], ["N", 0.7384, 0.6465, 0.8495], ["O", 0.4841, 0.4851, 0.6391], ["N", 0.8466, 0.6761, 0.9581], ["N", 0.6577, 0.7101, 0.9123], ["O", 0.1895, 0.2957, 0.8051], ["O", 0.8254, 0.1678, 0.9646], ["O", 0.1878, 0.3417, 0.6407], ["Al", 0.5688, 0.9752, 0.884], ["O", 0.1818, 0.8308, 0.9639], ["N", 0.0365, 0.7749, 0.8542], ["Ga", 0.2617, 0.1665, 0.8147], ["Al", 0.3358, 0.5007, 0.6605], ["Ga", 0.6582, 0.7401, 0.872], ["Al", 0.9538, 0.5993, 0.9381], ["Ga", 0.932, 0.1404, 0.9059], ["O", 0.8286, 0.8677, 0.6886], ["N", 0.0052, 0.4494, 0.7884], ["O", 0.6417, 0.0298, 0.6879], ["N", 0.4828, 0.6536, 0.6854], ["O", 0.3295, 0.6458, 0.8055], ["N", 0.1702, 0.8354, 0.6414], ["Ga", 0.6877, 0.2002, 0.6644], ["Ga", 0.0049, 0.3413, 0.6962], ["O", 0.3298, 0.5462, 0.9157], ["N", 0.0144, 0.0101, 0.6435], ["N", 0.1949, 0.7923, 0.766], ["N", 0.6695, 0.3435, 0.6415], ["O", 0.5013, 0.0107, 0.9643], ["Ga", 0.9733, 0.9731, 0.7795], ["Ga", 0.8891, 0.606, 0.8716], ["O", 0.0175, 0.3432, 0.9121], ["O", 0.7946, 0.166, 0.8133], ["O", 0.1907, 0.5103, 0.6864], ["O", 0.9949, 0.4956, 0.9641], ["Al", 0.4669, 0.12, 0.8445], ["Al", 0.298, 0.9838, 0.7761], ["Ga", 0.8428, 0.5159, 0.663], ["O", 0.1784, 0.3566, 0.9632], ["O", 0.5747, 0.1432, 0.879], ["Al", 0.1494, 0.0534, 0.935], ["O", 0.3162, 0.6539, 0.6398], ["N", 0.2825, 0.11, 0.8546], ["O", 0.513, 0.3579, 0.9086], ["Al", 0.7586, 0.0901, 0.7754], ["O", 0.6917, 0.9722, 0.7398], ["O", 0.3964, 0.7292, 0.7399], ["Al", 0.8118, 0.6902, 0.7561], ["Ga", 0.3204, 0.9941, 0.662], ["Ga", 0.6603, 0.5416, 0.9282], ["O", 0.9052, 0.8698, 0.743], ["Ga", 0.5139, 0.8407, 0.6695], ["Al", 0.1591, 0.6712, 0.6641], ["Ga", 0.3435, 0.567, 0.7163], ["O", 0.7141, 0.4154, 0.8004], ["O", 0.2248, 0.0484, 0.6919], ["O", 0.728, 0.0549, 0.9098], ["N", 0.6678, 0.849, 0.6435], ["Al", 0.511, 0.3485, 0.6626], ["Ga", 0.6059, 0.1068, 0.7226], ["Ga", 0.6193, 0.4815, 0.8271], ["Ga", 0.6756, 0.3393, 0.8856], ["N", 0.3083, 0.1566, 0.9614], ["Ga", 0.1542, 0.1708, 0.6701], ["N", 0.946, 0.1252, 0.7632], ["O", 0.6912, 0.9308, 0.8586], ["O", 0.2218, 0.2228, 0.9123], ["N", 0.4895, 0.3297, 0.7472]]}, "structure_after_r2scan": {"lattice_angstrom": [[9.228, 5.328, 0.0], [-9.228, 5.328, 0.0], [0.0, 0.0, 45.383]], "sites_fractional": [["Si", 0.0008, 0.5027, 0.6038], ["Si", 0.1652, 0.8329, 0.6036], ["Si", 0.0034, 0.001, 0.6054], ["Si", 0.1667, 0.3327, 0.6039], ["Si", 0.3292, 0.6652, 0.6031], ["Si", 0.3373, 0.1683, 0.6033], ["Si", 0.4979, 0.4987, 0.6019], ["Si", 0.6644, 0.8339, 0.6054], ["Si", 0.4963, 0.9985, 0.6042], ["Si", 0.6674, 0.3345, 0.6041], ["Si", 0.8286, 0.6665, 0.6049], ["Si", 0.8308, 0.1634, 0.6043], ["C", 0.1659, 0.6672, 0.5894], ["C", 0.3325, 0.0002, 0.5899], ["C", 0.1687, 0.1672, 0.5906], ["C", 0.3315, 0.5001, 0.5896], ["C", 0.4976, 0.833, 0.5908], ["C", 0.5009, 0.3338, 0.5893], ["C", 0.664, 0.6673, 0.5902], ["C", 0.8344, 0.9993, 0.5908], ["C", 0.6648, 0.1651, 0.5907], ["C", 0.8334, 0.5012, 0.5903], ["C", 0.9981, 0.8327, 0.5905], ["C", 0.9984, 0.3325, 0.5912], ["Si", 0.1663, 0.6668, 0.5481], ["Si", 0.3332, 1.0, 0.5483], ["Si", 0.1668, 0.1664, 0.5487], ["Si", 0.3328, 0.5, 0.5481], ["Si", 0.4997, 0.8333, 0.5487], ["Si", 0.5003, 0.3332, 0.548], ["Si", 0.6666, 0.6672, 0.5486], ["Si", 0.8336, 0.9995, 0.549], ["Si", 0.6662, 0.1662, 0.5487], ["Si", 0.8334, 0.5004, 0.5487], ["Si", 0.9993, 0.8331, 0.5488], ["Si", 0.9995, 0.3329, 0.5488], ["C", 0.1667, 0.5, 0.5346], ["C", 0.3333, 0.8333, 0.5346], ["C", 0.1667, 1.0, 0.5346], ["C", 0.3333, 0.3333, 0.5346], ["C", 0.5, 0.6667, 0.5346], ["C", 0.5, 0.1667, 0.5346], ["C", 0.6667, 0.5, 0.5346], ["C", 0.8333, 0.8333, 0.5346], ["C", 0.6667, 1.0, 0.5346], ["C", 0.8333, 0.3333, 0.5346], ["C", 0.0, 0.6667, 0.5346], ["C", 0.0, 0.1667, 0.5346], ["Si", 0.1667, 0.5, 0.4929], ["Si", 0.3333, 0.8333, 0.4929], ["Si", 0.1667, 1.0, 0.4929], ["Si", 0.3333, 0.3333, 0.4929], ["Si", 0.5, 0.6667, 0.4929], ["Si", 0.5, 0.1667, 0.4929], ["Si", 0.6667, 0.5, 0.4929], ["Si", 0.8333, 0.8333, 0.4929], ["Si", 0.6667, 1.0, 0.4929], ["Si", 0.8333, 0.3333, 0.4929], ["Si", 0.0, 0.6667, 0.4929], ["Si", 0.0, 0.1667, 0.4929], ["C", 0.1667, 0.6667, 0.479], ["C", 0.3333, 0.0, 0.479], ["C", 0.1667, 0.1667, 0.479], ["C", 0.3333, 0.5, 0.479], ["C", 0.5, 0.8333, 0.479], ["C", 0.5, 0.3333, 0.479], ["C", 0.6667, 0.6667, 0.479], ["C", 0.8333, 0.0, 0.479], ["C", 0.6667, 0.1667, 0.479], ["C", 0.8333, 0.5, 0.479], ["C", 0.0, 0.8333, 0.479], ["C", 0.0, 0.3333, 0.479], ["Si", 0.1667, 0.6667, 0.4374], ["Si", 0.3333, 0.0, 0.4374], ["Si", 0.1667, 0.1667, 0.4374], ["Si", 0.3333, 0.5, 0.4374], ["Si", 0.5, 0.8333, 0.4374], ["Si", 0.5, 0.3333, 0.4374], ["Si", 0.6667, 0.6667, 0.4374], ["Si", 0.8333, 0.0, 0.4374], ["Si", 0.6667, 0.1667, 0.4374], ["Si", 0.8333, 0.5, 0.4374], ["Si", 0.0, 0.8333, 0.4374], ["Si", 0.0, 0.3333, 0.4374], ["C", 1.0, 0.5, 0.4237], ["C", 0.1667, 0.8333, 0.4237], ["C", 0.0, 0.0, 0.4237], ["C", 0.1667, 0.3333, 0.4237], ["C", 0.3333, 0.6667, 0.4237], ["C", 0.3333, 0.1667, 0.4237], ["C", 0.5, 0.5, 0.4237], ["C", 0.6667, 0.8333, 0.4237], ["C", 0.5, 1.0, 0.4237], ["C", 0.6667, 0.3333, 0.4237], ["C", 0.8333, 0.6667, 0.4237], ["C", 0.8333, 0.1667, 0.4237], ["Si", 1.0, 0.5, 0.3819], ["Si", 0.1667, 0.8333, 0.3819], ["Si", 0.0, 0.0, 0.3819], ["Si", 0.1667, 0.3333, 0.3819], ["Si", 0.3333, 0.6667, 0.3819], ["Si", 0.3333, 0.1667, 0.3819], ["Si", 0.5, 0.5, 0.3819], ["Si", 0.6667, 0.8333, 0.3819], ["Si", 0.5, 1.0, 0.3819], ["Si", 0.6667, 0.3333, 0.3819], ["Si", 0.8333, 0.6667, 0.3819], ["Si", 0.8333, 0.1667, 0.3819], ["C", 0.1667, 0.6667, 0.368], ["C", 0.3333, 0.0, 0.368], ["C", 0.1667, 0.1667, 0.368], ["C", 0.3333, 0.5, 0.368], ["C", 0.5, 0.8333, 0.368], ["C", 0.5, 0.3333, 0.368], ["C", 0.6667, 0.6667, 0.368], ["C", 0.8333, 0.0, 0.368], ["C", 0.6667, 0.1667, 0.368], ["C", 0.8333, 0.5, 0.368], ["C", 0.0, 0.8333, 0.368], ["C", 0.0, 0.3333, 0.368], ["H", 0.1667, 0.6667, 0.3445], ["H", 0.3333, 0.0, 0.3445], ["H", 0.1667, 0.1667, 0.3445], ["H", 0.3333, 0.5, 0.3445], ["H", 0.5, 0.8333, 0.3445], ["H", 0.5, 0.3333, 0.3445], ["H", 0.6667, 0.6667, 0.3445], ["H", 0.8333, 0.0, 0.3445], ["H", 0.6667, 0.1667, 0.3445], ["H", 0.8333, 0.5, 0.3445], ["H", 0.0, 0.8333, 0.3445], ["H", 0.0, 0.3333, 0.3445], ["Si", 0.0, 0.4967, 0.0006], ["Si", 0.1697, 0.8317, 0.9994], ["Si", 0.0022, 0.9992, 0.0002], ["Si", 0.1682, 0.3352, 0.9998], ["Si", 0.3329, 0.6667, 0.9997], ["Si", 0.3258, 0.1592, 0.998], ["Si", 0.5029, 0.5023, 0.9976], ["Si", 0.6664, 0.8346, 0.9997], ["Si", 0.4962, 0.9997, 1.0], ["Si", 0.6652, 0.3311, 0.0071], ["Si", 0.8367, 0.6703, 0.9969], ["Si", 0.8362, 0.1668, 0.0], ["C", 0.1657, 0.6638, 0.0139], ["C", 0.3323, 0.9991, 0.014], ["C", 0.1657, 0.1678, 0.014], ["C", 0.3366, 0.5011, 0.0133], ["C", 0.4991, 0.8337, 0.0137], ["C", 0.4973, 0.3315, 0.0123], ["C", 0.669, 0.6671, 0.0123], ["C", 0.8344, 0.9995, 0.0139], ["C", 0.6669, 0.1653, 0.0143], ["C", 0.8334, 0.501, 0.0128], ["C", 0.002, 0.8317, 0.0133], ["C", 0.0009, 0.3328, 0.0139], ["Si", 0.167, 0.6662, 0.0553], ["Si", 0.3324, 0.9994, 0.0552], ["Si", 0.166, 0.1665, 0.0551], ["Si", 0.3344, 0.5006, 0.0549], ["Si", 0.4993, 0.8329, 0.0552], ["Si", 0.4985, 0.3328, 0.0554], ["Si", 0.6672, 0.6671, 0.0545], ["Si", 0.8339, 0.9998, 0.0552], ["Si", 0.6664, 0.1657, 0.0562], ["Si", 0.8338, 0.5012, 0.0558], ["Si", 0.0001, 0.8329, 0.0549], ["Si", 0.0008, 0.3329, 0.0554], ["C", 0.1667, 0.5, 0.0692], ["C", 0.3333, 0.8333, 0.0692], ["C", 0.1667, 1.0, 0.0692], ["C", 0.3333, 0.3333, 0.0692], ["C", 0.5, 0.6667, 0.0692], ["C", 0.5, 0.1667, 0.0692], ["C", 0.6667, 0.5, 0.0692], ["C", 0.8333, 0.8333, 0.0692], ["C", 0.6667, 1.0, 0.0692], ["C", 0.8333, 0.3333, 0.0692], ["C", 0.0, 0.6667, 0.0692], ["C", 0.0, 0.1667, 0.0692], ["Si", 0.1667, 0.5, 0.111], ["Si", 0.3333, 0.8333, 0.111], ["Si", 0.1667, 1.0, 0.111], ["Si", 0.3333, 0.3333, 0.111], ["Si", 0.5, 0.6667, 0.111], ["Si", 0.5, 0.1667, 0.111], ["Si", 0.6667, 0.5, 0.111], ["Si", 0.8333, 0.8333, 0.111], ["Si", 0.6667, 1.0, 0.111], ["Si", 0.8333, 0.3333, 0.111], ["Si", 0.0, 0.6667, 0.111], ["Si", 0.0, 0.1667, 0.111], ["C", 0.1667, 0.6667, 0.1249], ["C", 0.3333, 0.0, 0.1249], ["C", 0.1667, 0.1667, 0.1249], ["C", 0.3333, 0.5, 0.1249], ["C", 0.5, 0.8333, 0.1249], ["C", 0.5, 0.3333, 0.1249], ["C", 0.6667, 0.6667, 0.1249], ["C", 0.8333, 0.0, 0.1249], ["C", 0.6667, 0.1667, 0.1249], ["C", 0.8333, 0.5, 0.1249], ["C", 0.0, 0.8333, 0.1249], ["C", 0.0, 0.3333, 0.1249], ["Si", 0.1667, 0.6667, 0.1665], ["Si", 0.3333, 0.0, 0.1665], ["Si", 0.1667, 0.1667, 0.1665], ["Si", 0.3333, 0.5, 0.1665], ["Si", 0.5, 0.8333, 0.1665], ["Si", 0.5, 0.3333, 0.1665], ["Si", 0.6667, 0.6667, 0.1665], ["Si", 0.8333, 0.0, 0.1665], ["Si", 0.6667, 0.1667, 0.1665], ["Si", 0.8333, 0.5, 0.1665], ["Si", 0.0, 0.8333, 0.1665], ["Si", 0.0, 0.3333, 0.1665], ["C", 1.0, 0.5, 0.1802], ["C", 0.1667, 0.8333, 0.1802], ["C", 0.0, 0.0, 0.1802], ["C", 0.1667, 0.3333, 0.1802], ["C", 0.3333, 0.6667, 0.1802], ["C", 0.3333, 0.1667, 0.1802], ["C", 0.5, 0.5, 0.1802], ["C", 0.6667, 0.8333, 0.1802], ["C", 0.5, 1.0, 0.1802], ["C", 0.6667, 0.3333, 0.1802], ["C", 0.8333, 0.6667, 0.1802], ["C", 0.8333, 0.1667, 0.1802], ["Si", 1.0, 0.5, 0.2219], ["Si", 0.1667, 0.8333, 0.2219], ["Si", 0.0, 0.0, 0.2219], ["Si", 0.1667, 0.3333, 0.2219], ["Si", 0.3333, 0.6667, 0.2219], ["Si", 0.3333, 0.1667, 0.2219], ["Si", 0.5, 0.5, 0.2219], ["Si", 0.6667, 0.8333, 0.2219], ["Si", 0.5, 1.0, 0.2219], ["Si", 0.6667, 0.3333, 0.2219], ["Si", 0.8333, 0.6667, 0.2219], ["Si", 0.8333, 0.1667, 0.2219], ["C", 0.1667, 0.6667, 0.2358], ["C", 0.3333, 0.0, 0.2358], ["C", 0.1667, 0.1667, 0.2358], ["C", 0.3333, 0.5, 0.2358], ["C", 0.5, 0.8333, 0.2358], ["C", 0.5, 0.3333, 0.2358], ["C", 0.6667, 0.6667, 0.2358], ["C", 0.8333, 0.0, 0.2358], ["C", 0.6667, 0.1667, 0.2358], ["C", 0.8333, 0.5, 0.2358], ["C", 0.0, 0.8333, 0.2358], ["C", 0.0, 0.3333, 0.2358], ["H", 0.1667, 0.6667, 0.2594], ["H", 0.3333, 0.0, 0.2594], ["H", 0.1667, 0.1667, 0.2594], ["H", 0.3333, 0.5, 0.2594], ["H", 0.5, 0.8333, 0.2594], ["H", 0.5, 0.3333, 0.2594], ["H", 0.6667, 0.6667, 0.2594], ["H", 0.8333, 0.0, 0.2594], ["H", 0.6667, 0.1667, 0.2594], ["H", 0.8333, 0.5, 0.2594], ["H", 0.0, 0.8333, 0.2594], ["H", 0.0, 0.3333, 0.2594], ["O", 0.4659, 0.6726, 0.857], ["Ga", 0.8469, 0.3505, 0.8187], ["Ga", 0.9924, 0.819, 0.6607], ["N", 0.6632, 0.8393, 0.9616], ["N", 0.9797, 0.1465, 0.6919], ["O", 0.002, 0.9881, 0.9642], ["O", 0.3529, 0.4029, 0.861], ["O", 0.3899, 0.0041, 0.7412], ["O", 0.0158, 0.3837, 0.7355], ["O", 0.4419, 0.92, 0.848], ["O", 0.3287, 0.6662, 0.9631], ["Ga", 0.6723, 0.6869, 0.6694], ["Ga", 0.0819, 0.3032, 0.7687], ["N", 0.547, 0.2032, 0.6967], ["Ga", 0.8842, 0.9994, 0.723], ["O", 0.9168, 0.9567, 0.8217], ["O", 0.2867, 0.4233, 0.7495], ["Ga", 0.3748, 0.1542, 0.7188], ["O", 0.206, 0.9332, 0.9131], ["Ga", 0.9985, 0.3685, 0.8729], ["Al", 0.8796, 0.3968, 0.7549], ["O", 0.4663, 0.4564, 0.8038], ["N", 0.8523, 0.4006, 0.8584], ["Ga", 0.2963, 0.4507, 0.8248], ["O", 0.5483, 0.3035, 0.8509], ["Ga", 0.493, 0.6744, 0.9395], ["N", 0.5004, 0.5011, 0.9589], ["Ga", 0.5675, 0.2369, 0.7779], ["Ga", 0.8188, 0.8277, 0.9397], ["Ga", 0.4757, 0.7971, 0.8263], ["O", 0.6083, 0.6235, 0.7553], ["Ga", 0.5657, 0.7752, 0.7577], ["Ga", 0.2837, 0.8013, 0.73], ["O", 0.8074, 0.5124, 0.7426], ["O", 0.1201, 0.6395, 0.9204], ["Al", 0.8375, 0.0485, 0.8394], ["Ga", 0.6431, 0.3895, 0.7186], ["Ga", 0.1467, 0.4823, 0.938], ["O", 0.1587, 0.0154, 0.7843], ["O", 0.6022, 0.8775, 0.7932], ["O", 0.9522, 0.1738, 0.8654], ["Ga", 0.3498, 0.254, 0.882], ["O", 0.0102, 0.5204, 0.64], ["N", 0.8193, 0.665, 0.6431], ["O", 0.0053, 0.6668, 0.6848], ["O", 0.3575, 0.1722, 0.6404], ["O", 0.314, 0.8161, 0.6886], ["N", 0.7096, 0.2065, 0.757], ["Al", 0.3239, 0.5365, 0.8782], ["O", 0.6487, 0.4964, 0.6864], ["Ga", 0.8983, 0.774, 0.83], ["N", 0.7998, 0.497, 0.9098], ["Al", 0.2719, 0.8187, 0.931], ["N", 0.4196, 0.1044, 0.8032], ["O", 0.1734, 0.4912, 0.8556], ["Ga", 0.3385, 0.3252, 0.9442], ["Ga", 0.1547, 0.9181, 0.8743], ["O", 0.4359, 0.8466, 0.9125], ["O", 0.4859, 0.9947, 0.6417], ["Ga", 0.6617, 0.0097, 0.9479], ["O", 0.88, 0.7326, 0.7908], ["O", 0.8391, 0.3488, 0.6869], ["O", 0.9603, 0.9692, 0.9123], ["Ga", 0.1595, 0.6144, 0.7884], ["O", 0.337, 0.334, 0.6823], ["Al", 0.8402, 0.0036, 0.6623], ["O", 0.8181, 0.1482, 0.6408], ["Al", 0.4511, 0.4457, 0.7649], ["N", 0.7316, 0.6271, 0.8499], ["O", 0.4833, 0.4835, 0.6384], ["N", 0.8433, 0.6686, 0.9583], ["N", 0.6509, 0.6959, 0.9123], ["O", 0.1846, 0.2767, 0.805], ["O", 0.8249, 0.1638, 0.9647], ["O", 0.1818, 0.3391, 0.6401], ["Al", 0.5656, 0.9594, 0.8847], ["O", 0.1807, 0.8268, 0.964], ["N", 0.0306, 0.757, 0.8547], ["Ga", 0.2555, 0.1466, 0.8152], ["Al", 0.3311, 0.4913, 0.6603], ["Ga", 0.6519, 0.7224, 0.872], ["Al", 0.9473, 0.59, 0.9384], ["Ga", 0.9318, 0.1262, 0.9062], ["O", 0.8221, 0.8601, 0.6889], ["N", 0.9982, 0.4273, 0.7893], ["O", 0.649, 0.0187, 0.6871], ["N", 0.4791, 0.6437, 0.6852], ["O", 0.3239, 0.6261, 0.806], ["N", 0.1679, 0.8309, 0.6417], ["Ga", 0.6815, 0.191, 0.6642], ["Ga", 0.0011, 0.333, 0.6963], ["O", 0.3221, 0.5312, 0.916], ["N", 0.0103, 0.0043, 0.644], ["N", 0.1871, 0.7691, 0.7667], ["N", 0.6643, 0.3374, 0.6421], ["O", 0.503, 0.0072, 0.9642], ["Ga", 0.9642, 0.9514, 0.7799], ["Ga", 0.8813, 0.588, 0.8721], ["O", 0.0128, 0.3298, 0.9124], ["O", 0.7881, 0.1459, 0.814], ["O", 0.186, 0.5032, 0.6869], ["O", 0.992, 0.4893, 0.9644], ["Al", 0.46, 0.1011, 0.8451], ["Al", 0.2875, 0.9599, 0.7774], ["Ga", 0.8383, 0.5076, 0.6631], ["O", 0.1753, 0.3511, 0.9634], ["O", 0.5682, 0.1252, 0.8796], ["Al", 0.1479, 0.0414, 0.9358], ["O", 0.3149, 0.6516, 0.6401], ["N", 0.2758, 0.0926, 0.8552], ["O", 0.5096, 0.3427, 0.9078], ["Al", 0.752, 0.0694, 0.7762], ["O", 0.6822, 0.9534, 0.7402], ["O", 0.3895, 0.7099, 0.74], ["Al", 0.8033, 0.6708, 0.7563], ["Ga", 0.3191, 0.9892, 0.6617], ["Ga", 0.6499, 0.5264, 0.928], ["O", 0.8968, 0.8501, 0.743], ["Ga", 0.5091, 0.8284, 0.669], ["Al", 0.1568, 0.6651, 0.6642], ["Ga", 0.3397, 0.5487, 0.716], ["O", 0.7086, 0.3945, 0.8008], ["O", 0.2261, 0.0445, 0.6921], ["O", 0.7271, 0.0418, 0.91], ["N", 0.6647, 0.8414, 0.6434], ["Al", 0.5026, 0.3458, 0.6617], ["Ga", 0.6136, 0.0897, 0.7226], ["Ga", 0.6139, 0.4624, 0.8272], ["Ga", 0.6657, 0.3222, 0.8863], ["N", 0.3058, 0.1529, 0.9615], ["Ga", 0.1505, 0.1657, 0.6705], ["N", 0.9385, 0.1042, 0.7634], ["O", 0.6855, 0.9132, 0.8592], ["O", 0.2132, 0.2096, 0.9127], ["N", 0.4845, 0.3091, 0.7476]]}, "definitions": "The barrier for holes is the channel's valence edge less the insulator's, and that for electrons is the insulator's conduction edge less the channel's. By our own rule, the glass's valence edge passes over one filled level for every 20 anions, which in oxides usually puts it 0.2 to 0.7 eV under the highest, and with nitrogen can put it further. Its conduction edge passes over up to as many empty levels that are spread over fewer than ten atoms.", "run_times": ["r²SCAN and HSE06 on the channel's crystal (8 atoms): 8 s on 16 vCPUs (Intel Xeon).", "melt, quench and vibrations of the glass with PET-MAD, 6 runs (129 atoms): 3,050 to 4,004 s each on 4 vCPUs (AMD EPYC).", "r²SCAN relaxation of the glass in the DFT code, 6 runs (129 atoms): 147 to 541 s each on 16 vCPUs (AMD EPYC, Intel Xeon).", "levels of the glass in the DFT code, once with HSE06 and twice with dielectric-dependent PBE0, 6 runs (129 atoms): 323 to 1,130 s each on 16 vCPUs (AMD EPYC, Intel Xeon).", "melt and quench of the insulator on the channel with PET-MAD, 10 runs (303 atoms): 1,289 to 2,778 s each on 16 vCPUs (AMD EPYC).", "r²SCAN relaxation of the stack in the DFT code, 10 runs (399 atoms): 209 to 586 s each on 16 vCPUs (Intel Xeon)."]}